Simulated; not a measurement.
{"formula": "YCu3S3", "space_group": "R-3", "property": "lattice thermal conductivity", "of": {"temperature_K": 600}, "method": {"name": "the phonons' Boltzmann equation with three-phonon, four-phonon and isotope scattering, and wave-like tunnelling between branches, on forces from r²SCAN", "program": "The DFT code, phono3py 4.13 and FourPhonon 1.3, with our own scripts for the force constants", "known_error": "In our tests near 300 K, some in PBEsol, crystals that were too anharmonic for this method or had imaginary modes came out at 0.3 to 4 times the measured value."}, "notes": ["The crystal is taken as perfectly ordered, and any mixing of its elements on one kind of site, as in a solid solution, would usually lower the conductivity, and greatly if their masses differ widely.", "Wavevectors q are in the reciprocal axes of the conventional cell.", "The remaining notes are on the crystal's structure and ground state.", "r²SCAN puts Cu's and Ag's filled d levels too high, so such a compound's gap is typically 0.6 to 1.1 eV too narrow, and can close."], "caution": "Some of these results are doubtful; see the notes after them.", "values": {"conductivity_W_per_m_K": null}, "structure": {"cell": {"a": 6.658, "c": 19.115}, "sites": [["Y", "6c", 0, 0, 0.1665], ["Cu", "18f", 0.0001, 0.3389, 0.6237], ["S", "18f", -0.0002, 0.334, 0.0824]], "relaxed_in": "r²SCAN", "starting_structure": "a calculated one from the Materials Project"}, "ground_state": {"method": "r²SCAN", "program": "dft", "energy_above_hull_meV_per_atom": 0, "magnetic_order": "none"}, "notes_on_the_results": {"notes": ["The conductivity isn't settled, since in displacements as large as thermal motion's at 600 K the cubic forces are 34.2% of the harmonic ones, and we trust force constants of the lattice at rest only up to 30%. The fitted force constants give no imaginary phonon.", "Its phonons' widths are on average 15.3% of their frequencies, counting none as over 100%, where we trust this perturbation theory only up to 8%. Without four-phonon scattering, whose calculated rates are unsure once they are so high, the mean width would be 6.7%. The solution itself came to 0.70 W/(m K), as a mean over directions. That and the figures below may be far off, and count as no values. In our tests, crystals that were too anharmonic mostly came out at 0.4 to 0.9 times their measured conductivities, but CuI at 4 times. The force constants were fitted to the forces in 100 randomly displaced supercells, with Born charges found by perturbation theory with r²SCAN.", "By direction, the solution came to 0.74 W/(m K) in the plane of a and b, and 0.63 along c.", "The heat capacity is 2.33 MJ/(m³ K). In displacements as large as classical thermal motion's, the cubic forces are 34% of the harmonic ones. The strongest bonds set that figure, which says little of a loosely held atom. Over all the modes, most of which carry little heat, the phonons' widths are on average 15.3% of their frequencies, and would be 6.7% without four-phonon scattering. Four-phonon collisions make 33% of the scattering of those that carry the heat.", "Half of the heat is carried by phonons below 39 cm⁻¹, and nine tenths below 71, in a spectrum that reaches 338 and whose widest gap runs from 165 to 213. Half is carried by free paths of over 9.4 nm, in modes that hold 0.30% of the heat capacity. Half is carried by phonons that are faster than 2.6 km/s, and half by those that live longer than 3.0 ps. These medians follow whichever modes still carry the heat, so more scattering can raise them.", "By frequency, in steps of 20 cm⁻¹ from zero, the shares of the heat are 8, 43, 30, 10, 2, 1 and 1%, with 5% above 140. By branch, counted from the lowest at each wavevector, the first 6 carry 27, 30, 33, 1, 0 and 0%, and the other 36 together 8%.", "These are the 8 modes with the largest shares of the heat on this mesh of 729 wavevectors, each with its number of equivalent wavevectors, its frequency, speed and lifetime, and their joint share: branch 3 at q = (1/9, 0, 0), ×6, 33 cm⁻¹, 4.9 km/s, 6.9 ps, 10.1%; branch 3 at q = (0, 0, 1/3), ×2, 31 cm⁻¹, 5.2 km/s, 13 ps, 6.8%; branch 2 at q = (1/9, 0, 0), ×6, 19 cm⁻¹, 3.0 km/s, 8.5 ps, 4.5%; branch 3 at q = (0, 1/9, 1/3), ×6, 42 cm⁻¹, 4.5 km/s, 3.6 ps, 3.7%; branch 2 at q = (1/9, 0, 1/3), ×6, 26 cm⁻¹, 2.9 km/s, 7.9 ps, 3.4%; branch 3 at q = (1/9, 0, 1/3), ×6, 42 cm⁻¹, 4.5 km/s, 3.4 ps, 3.4%; branch 2 at q = (0, 1/9, 1/3), ×6, 26 cm⁻¹, 2.9 km/s, 7.4 ps, 3.2%; branch 1 at q = (1/9, 0, 1/3), ×6, 23 cm⁻¹, 2.8 km/s, 6.4 ps, 2.5%. The modes nearest Γ also stand for the longer waves that the mesh misses, so their shares, and those of the lowest frequencies, depend on the mesh. The four-phonon rates are sampled at random, so the lifetime and share of a mode that is scattered mostly that way can be far off.", "It would be 47% higher without four-phonon scattering, the same with one isotope of each element, and the same by relaxation times, which treat every collision as resisting the flow. Tunnelling between modes gives 39% of it, or 0.28 W/(m K), which is left out of the shares of the heat above. Our own correction for the longest sound waves, which phono3py's mesh samples poorly, gives 11% of the conductivity. In grains of 100 nm, whose walls scatter every phonon, it is 0.64 W/(m K), or 91% as much. That includes 0.28 W/(m K) of tunnelling, which was calculated again with the walls' scattering added to the modes' widths. Of the heat in those grains, tunnelling aside, half is carried below 42 cm⁻¹ and nine tenths below 80, and the lowest three branches carry 88%. With tunnelling, the conductivity within such a grain is 0.68 W/(m K) along a, 0.68 along b and 0.55 along c. Tunnelling isn't calculated again for the mean values without four-phonon scattering and with one isotope of each element, but is held at 0.28 W/(m K).", "By the fitted force constants, the lowest optical mode at Γ is 75 cm⁻¹, with 83% of its kinetic energy on Cu and 16% on S; and the lowest mode of the waves that double the cell, at q = (0, 0, 3/2), is 44 cm⁻¹, moving the atoms mostly perpendicular to c, with 53% of its kinetic energy on Cu, 26% on Y and 22% on S. A mode can be low because its atoms are heavy, so these shares needn't show which atom is held most loosely.", "At 600 K its phonons are strongly damped. Heat then also shifts their frequencies, which is left out, and can change the value by a third or more.", "A separate calculation of its harmonic spectrum, by frozen waves, found no imaginary mode at its own wavevectors.", "The remaining notes are on the crystal's structure and ground state.", "An estimate puts this formula's other structure higher. It rests on a stored DFT result in the DFT code's r²SCAN+rVV10, shifted by a fit to the scale of the DFT code's r²SCAN. Only the shift depends on a structure that a learned potential relaxed."]}, "run_times": {"this_property": ["Drawing of randomly displaced supercells: 2 s on 4 vCPUs (AMD EPYC).", "r²SCAN single point, 104 runs: from 9 s (42 atoms, 9 k-points) to 46 s (70 atoms, 12 k-points) on 16 vCPUs, summing to 32 min.", "r²SCAN DFPT permittivity and Born charges with their ground state (14 atoms, 4×4×4 k-mesh, further k-points of its own for the field's response): 2.2 min on 4 vCPUs (AMD EPYC).", "phono3py and FourPhonon, phonon Boltzmann transport with three-phonon scattering and randomly sampled four-phonon processes, after a fit of force constants to given forces (14 atoms, 729 three-phonon q-points): 7.2 min on 16 vCPUs (AMD EPYC).", "Together these used 10 vCPU-hours."]}}